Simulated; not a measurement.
{"formula": "Au3Sn", "space_group": "I4/mmm", "property": "relaxed structure and formation energy", "method": {"name": "r²SCAN", "program": "our DFT code", "known_error": "On alloys and other crystals with few anions or none in our tests, it missed measured formation enthalpies by 0.05 eV per atom and volumes by 1.5% on average. Its competing phases and elements may have used any of our builds. Put on one zero, their energies agreed within 0.13 meV per atom in nine of ten, but about one magnetic run in fifty ended in another state."}, "notes": ["A learned potential took the relaxation's first steps, and DFT finished it. No distortion of lower symmetry was looked for, except any that an order of spins or orbitals brings, so the crystal may be unstable against one.", "The values with spin–orbit coupling rest on a further run, with no atom moved. All the others leave it out. In our tests on six compounds, our DFT code and VASP differed by 0.01 eV per atom on average in the coupling's effect on the formation energy.", "The hull is built from a list of measured and predicted phases of these elements, in the same method. Most of those were relaxed by a learned potential and then loosely by DFT, which in a few left the potential's cell as it was.", "In our tests the cohesive energies of 22 transition metals missed by 0.4 eV per atom on average, and a compound carries its elements' errors in proportion.", "The states at the Fermi level are averaged over about 0.1 eV.", "A label such as Au1 counts that element's sites, in the structure's order.", "The formation energy is relative to fcc Au and grey Sn.", "r²SCAN puts grey tin, the reference for Sn, about 0.1 eV per atom too far below white tin, the metal (against the real difference in Mehl et al., arXiv:2010.07168). So a metal's formation energy can be about 0.1 eV too high for each Sn atom, as our fit to measured intermetallics also finds, with a wide scatter. That changes its energy above the hull only where elemental Sn is a competing phase."], "caution": "Some of these results are doubtful; see the notes after them.", "values": {"formation_energy_eV_per_atom": 0.011, "energy_above_hull_meV_per_atom": 76, "cohesive_energy_eV_per_atom": 3.37, "band_gap_eV": 0.0, "states_at_fermi_level_per_eV_per_atom": 0.25, "unenhanced_sommerfeld_coefficient_mJ_per_K2_per_mol_of_atoms": 0.59, "density_g_per_cm3": 15.5, "volume_Å3_per_atom": 19.01, "magnetic_order": "none", "formation_energy_with_spin_orbit_eV_per_atom": 0.022, "band_gap_with_spin_orbit_eV": 0.0, "states_at_fermi_level_with_spin_orbit_per_eV_per_atom": 0.25, "dimensions_of_bonding": 3, "is_polar": false, "nearest_neighbours_Å": {"Au–Au": 2.98, "Au–Sn": 2.98}, "neighbours": {"Au1": "8 Au at 2.98 Å and 4 Sn at 3.02 Å [cuboctahedron]", "Au2": "8 Au (4 at 2.98 and 4 at 3.02 Å) and 4 Sn at 2.98 Å [cuboctahedron]", "Sn": "12 Au (8 at 2.98 and 4 at 3.02 Å) [cuboctahedron]"}, "lowest_mixture_of_other_formulas": [{"formula": "AuSn", "space_group": "P6_3/mmc", "share_of_atoms": 0.5, "formation_energy_eV_per_atom": -0.13, "structure_is_from": "the Materials Project"}, {"formula": "Au", "share_of_atoms": 0.5}], "energy_above_that_mixture_meV_per_atom": 76}, "structure": {"cell": {"a": 4.272, "c": 8.334}, "sites": [["Au", "2a", 0, 0, 0], ["Au", "4d", 0, 0.5, 0.25], ["Sn", "2b", 0, 0, 0.5]], "relaxed_in": "r²SCAN", "before_relaxation": {"source": "a calculated one from the Alexandria database", "space_group": "I4/mmm", "cell": {"a": 4.337, "c": 8.323}, "sites": [["Au", "2a", 0, 0, 0], ["Au", "4d", 0, 0.5, 0.25], ["Sn", "2b", 0, 0, 0.5]]}}, "notes_on_the_results": {"notes": ["In a separate calculation of its elastic constants at 0 K, a strain lowered the structure's energy, so it came out mechanically unstable. These values are for it undistorted.", "Another structure of this formula, one built by analogy in space group Pmmn, lies 20 meV per atom below the crystal. That structure has a formation energy of −0.009 eV per atom and 19.1 Å³ per atom, and is listed with 8 atoms in its primitive cell. On its own mesh of k-points, that structure's gap is zero in r²SCAN.", "No lower state came from starting with parallel spins."]}, "run_times": {"relaxation_and_ground_state": ["The learned potential PET-MAD, first guess at the structure, which DFT may not use (4 atoms): 12 s on 4 vCPUs (Intel Xeon).", "Our DFT code, r²SCAN single point, 4 runs (4 atoms): from 5 s (128 k-points, spin-polarised) to 10 s (432 k-points, spin-polarised, light settings) on 4 vCPUs, summing to 29 s.", "Our DFT code, r²SCAN relaxation, 2 runs (4 atoms): 4 s (600 k-points, 6 steps) and 8 s (3,200 k-points, 7 steps) on 16 vCPUs (AMD EPYC).", "Our DFT code, r²SCAN single point with band energies (4 atoms, 600 k-points, bands at 307 k-points): 21 s on 4 vCPUs (Intel Xeon 6975P-C).", "Our DFT code, r²SCAN single point with density of states (4 atoms, 2,025 k-points): 16 s on 4 vCPUs (AMD EPYC).", "Our DFT code, r²SCAN+SOC single point with density of states (4 atoms, 2,025 k-points): 52 s on 4 vCPUs (AMD EPYC).", "Together these used 12 vCPU-minutes."]}}